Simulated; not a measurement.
{"formula": "Na3RhH6", "space_group": "Pnma", "property": "lattice thermal conductivity", "of": {"temperature_K": 600}, "method": {"name": "the phonons' Boltzmann equation with three-phonon, four-phonon and isotope scattering, and wave-like tunnelling between branches, on forces from r²SCAN", "program": "The DFT code, phono3py 4.13 and FourPhonon 1.3, with our own scripts for the force constants", "known_error": "In our tests near 300 K, some in PBEsol, crystals that were too anharmonic for this method or had imaginary modes came out at 0.3 to 4 times the measured value."}, "notes": ["The crystal is taken as perfectly ordered, and any mixing of its elements on one kind of site, as in a solid solution, would usually lower the conductivity, and greatly if their masses differ widely.", "An element's sites are numbered in the order in which the structure lists them.", "Wavevectors q are in the reciprocal axes of the conventional cell.", "The remaining notes are on the crystal's structure and ground state.", "The gap in r²SCAN is typically 20 to 30% too narrow, by our tests."], "caution": "Some of these results are doubtful; see the notes after them.", "values": {"conductivity_W_per_m_K": null}, "structure": {"cell": {"a": 9.262, "b": 5.199, "c": 9.531}, "sites": [["Na", "4c", 0.0448, 0.25, 0.1272], ["Na", "4c", 0.2183, 0.25, 0.7505], ["Na", "4c", 0.397, 0.25, 0.0326], ["Rh", "4c", 0.2215, 0.25, 0.3996], ["H", "4c", 0.1263, 0.25, 0.545], ["H", "4c", 0.3118, 0.25, 0.25], ["H", "8d", 0.1093, 0.0308, 0.3372], ["H", "8d", 0.1694, 0.5225, 0.9635]], "relaxed_in": "r²SCAN", "starting_structure": "a calculated one from the Materials Project"}, "ground_state": {"method": "r²SCAN", "program": "dft", "energy_above_hull_meV_per_atom": 0, "magnetic_order": "none"}, "notes_on_the_results": {"notes": ["The conductivity isn't settled, since the calculation gives its phonons a mean width of 27.2% of their frequencies, counting none as over 100%, which is too wide for the method, whose limit is 8%. That width may be the method's error, since the crystal has stiff bonds, with phonons up to 2005 cm⁻¹, and where such bonds swing, as in a molecular ion, this method can overstate four-phonon scattering. Without four-phonon scattering, whose calculated rates are unsure once they are so high, the mean width would be 7.5%. The fitted force constants give no imaginary phonon.", "The solution itself came to 1.14 W/(m K), as a mean over directions. That and the figures below may be far off, and count as no values. In our tests, crystals that were too anharmonic mostly came out at 0.4 to 0.9 times their measured conductivities, but CuI at 4 times. The force constants were fitted to the forces in 36 randomly displaced supercells, with Born charges found by perturbation theory with r²SCAN.", "By direction, the solution came to 1.16 W/(m K) along a, 1.13 along b and 1.14 along c.", "The heat capacity is 2.75 MJ/(m³ K). In displacements as large as classical thermal motion's, the cubic forces are 29% of the harmonic ones. The strongest bonds set that figure, which says little of a loosely held atom. Over all the modes, most of which carry little heat, the phonons' widths are on average 27.2% of their frequencies, and would be 7.5% without four-phonon scattering. Four-phonon collisions make 33% of the scattering of those that carry the heat.", "Half of the heat is carried by phonons below 43 cm⁻¹, and nine tenths below 118, in a spectrum that reaches 2005 and whose widest gap runs from 982 to 1490. Half is carried by free paths of over 6.7 nm, in modes that hold 0.37% of the heat capacity. Half is carried by phonons that are faster than 2.4 km/s, and half by those that live longer than 2.4 ps. These medians follow whichever modes still carry the heat, so more scattering can raise them.", "By frequency, in steps of 20 cm⁻¹ from zero, the shares of the heat are 12, 37, 21, 11, 6, 4, 1, 2, 2 and 2%, with 4% above 200. By branch, counted from the lowest at each wavevector, the first 6 carry 21, 26, 24, 3, 3 and 1%, and the other 114 together 22%.", "These are the 8 modes with the largest shares of the heat on this mesh of 175 wavevectors, each with its number of equivalent wavevectors, its frequency, speed and lifetime, and their joint share: branch 3 at q = (0, 0, 1/5), ×2, 33 cm⁻¹, 4.5 km/s, 6.5 ps, 5.2%; branch 3 at q = (1/5, 0, 0), ×2, 33 cm⁻¹, 4.3 km/s, 6.3 ps, 4.8%; branch 2 at q = (1/5, 1/7, 0), ×4, 36 cm⁻¹, 3.1 km/s, 4.4 ps, 3.6%; branch 1 at q = (1/5, 0, 0), ×2, 16 cm⁻¹, 2.2 km/s, 17 ps, 3.4%; branch 3 at q = (1/5, 0, 1/5), ×4, 45 cm⁻¹, 3.9 km/s, 3.0 ps, 3.4%; branch 2 at q = (1/5, 1/7, 1/5), ×8, 40 cm⁻¹, 2.7 km/s, 3.1 ps, 3.4%; branch 2 at q = (1/5, 0, 0), ×2, 18 cm⁻¹, 2.5 km/s, 13 ps, 3.3%; branch 2 at q = (1/5, 0, 1/5), ×4, 27 cm⁻¹, 2.5 km/s, 6.5 ps, 3.1%. The modes nearest Γ also stand for the longer waves that the mesh misses, so their shares, and those of the lowest frequencies, depend on the mesh. The four-phonon rates are sampled at random, so the lifetime and share of a mode that is scattered mostly that way can be far off.", "It would be 26% higher without four-phonon scattering, the same with one isotope of each element, and the same by relaxation times, which treat every collision as resisting the flow. Tunnelling between modes gives 64% of it, or 0.74 W/(m K), which is left out of the shares of the heat above. Our own correction for the longest sound waves, which phono3py's mesh samples poorly, gives 7% of the conductivity. In grains of 100 nm, whose walls scatter every phonon, it is 1.10 W/(m K), or 96% as much. That includes 0.74 W/(m K) of tunnelling, which was calculated again with the walls' scattering added to the modes' widths. Of the heat in those grains, tunnelling aside, half is carried below 45 cm⁻¹ and nine tenths below 133, and the lowest three branches carry 67%. Tunnelling isn't calculated again for the mean values without four-phonon scattering and with one isotope of each element, but is held at 0.74 W/(m K).", "By the fitted force constants, the lowest optical mode at Γ is 61 cm⁻¹, moving the atoms mostly along b, with 75% of its kinetic energy on Rh and 17% on Na (13% on Na2); and the lowest mode of the waves that double the cell, at q = (1/2, 0, 0), is 38 cm⁻¹, moving the atoms mostly along b, with 64% of its kinetic energy on Rh and 32% on Na (13% on Na2 and 11% on Na3). Under 40 cm⁻¹ the fit can be off by tens of cm⁻¹, and can hide a weak instability. A mode can be low because its atoms are heavy, so these shares needn't show which atom is held most loosely.", "At 600 K its phonons are strongly damped. Heat then also shifts their frequencies, which is left out, and can change the value by a third or more. The widths and the four-phonon share may be too high, and the conductivity too low, since the crystal has stiff bonds, with phonons up to 2005 cm⁻¹, and where such bonds swing, as in a molecular ion, this method can overstate four-phonon scattering. Hydrogen's zero-point motion is large, and its effect on the force constants is left out. In our test, r²SCAN gave LiH 1.5 times its measured conductivity, and NaH 3 times a pressed pellet's.", "A separate calculation of its harmonic spectrum, by frozen waves, found no imaginary mode at its own wavevectors."]}, "run_times": {"this_property": ["Drawing of randomly displaced supercells: 3 s on 4 vCPUs (AMD EPYC).", "r²SCAN single point, 40 runs: from 12 s (160 atoms, 4 k-points) to 48 s (200 atoms, 2×2×2 k-mesh) on 16 vCPUs (AMD EPYC), summing to 15 min.", "r²SCAN DFPT permittivity and Born charges with their ground state (40 atoms, 24 k-points, further k-points of its own for the field's response): 23 s on 16 vCPUs (AMD EPYC).", "phono3py and FourPhonon, phonon Boltzmann transport with three-phonon scattering and randomly sampled four-phonon processes, after a fit of force constants to given forces (40 atoms, 175 three-phonon q-points): 8.0 min on 16 vCPUs (AMD EPYC).", "Together these used 6.3 vCPU-hours."]}}